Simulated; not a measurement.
{"series": "Binding of L, with a charge of −1, to give Ir(III) with 1 × L, at a net charge of +2", "what_changes": "the ligand L", "about": "These values are gathered from the members' own records, and the series may have further members that aren't given here. A pair of members is compared in the methods that have both. The methods disagree on it if two put it in opposite orders, each by more than any stated margin, and it's otherwise too close to tell if one is within that margin. Signs are counted likewise. A percentage is null where the mean size is within the margin. Agreement between methods doesn't show that they're right.", "quantities": [{"quantity": "log₁₀ K of binding, with 12 outer waters", "methods_and_checks": ["Single points in def2-TZVPD and SMD water, with any CCSD(T) in a local approximation (DLPNO) and near its basis limit, on B3LYP-D4's structures and vibrations of the lowest forms that a learned potential proposed, at 25 °C. Any CCSD(T) has ωB97M-V's outer waters. All methods share their arrangements, which scatter by about 6 kJ/mol a solute, so small differences between members may be chance. Against 553 binding constants that were measured, or follow from measured constants, ωB97M-V's values with 12 outer waters were 2.5 powers of ten off on average (50% of their mean size), with a mean error of +1.8. The other methods' average misses were: PBE0-D3(BJ) 3.3, r²SCAN-D4 2.9, CCSD(T) 2.5 (on 131). Between like-charged cases that differ only in the ion or the ligand, the 2741 changes were off by 67% of their measured mean size, and 92% of the 1754 of a power of ten or more had the right sign. Within one oxidation state, the 2708 changes were off by 67% of their measured mean size, and 92% of the 1736 of a power of ten or more had the right sign. The check of ωB97M-V, whose marks were 2 powers of ten, 50% and 85%, was missed."], "members": [{"member": "1,2,4-triazole, as C₂H₂N₃⁻", "note": "[Ir(H₂O)₆]³⁺ + C₂H₂N₃⁻ ⇌ [Ir(C₂H₃N₃)(OH)(H₂O)₄]²⁺ + H₂O.", "ωB97M-V": 17.9, "PBE0-D3(BJ)": 19.7, "r²SCAN-D4": 20.2, "CCSD(T)": 19.6}, {"member": "5-aminotetrazolate, as CH₂N₅⁻", "note": "[Ir(H₂O)₆]³⁺ + CH₂N₅⁻ ⇌ [Ir(CH₃N₅)(OH)(H₂O)₄]²⁺ + H₂O. Its record lists a doubt.", "ωB97M-V": 10.7, "PBE0-D3(BJ)": 10.9, "r²SCAN-D4": 12.2, "CCSD(T)": 11.2}, {"member": "acetate, as C₂H₃O₂⁻", "note": "[Ir(H₂O)₆]³⁺ + C₂H₃O₂⁻ ⇌ [Ir(C₂H₃O₂)(H₂O)₅]²⁺ + H₂O.", "ωB97M-V": 5.9, "PBE0-D3(BJ)": 6.9, "r²SCAN-D4": 6.6, "CCSD(T)": 7.3}, {"member": "acetylacetonate, as C₅H₇O₂⁻", "note": "[Ir(H₂O)₆]³⁺ + C₅H₇O₂⁻ ⇌ [Ir(C₅H₇O₂)(H₂O)₄]²⁺ + 2 H₂O.", "ωB97M-V": 14.5, "PBE0-D3(BJ)": 16.5, "r²SCAN-D4": 16.8, "CCSD(T)": 16.8}, {"member": "benzotriazole, as C₆H₄N₃⁻", "note": "[Ir(H₂O)₆]³⁺ + C₆H₄N₃⁻ ⇌ [Ir(C₆H₅N₃)(OH)(H₂O)₄]²⁺ + H₂O.", "ωB97M-V": 14.2, "PBE0-D3(BJ)": 15.4, "r²SCAN-D4": 16.0}, {"member": "chloride, as Cl⁻", "note": "[Ir(H₂O)₆]³⁺ + Cl⁻ ⇌ [IrCl(H₂O)₅]²⁺ + H₂O. Its record lists a doubt.", "ωB97M-V": 3.4, "PBE0-D3(BJ)": 3.7, "r²SCAN-D4": 3.7, "CCSD(T)": 6.1}, {"member": "glycinate, as C₂H₄NO₂⁻", "note": "[Ir(H₂O)₆]³⁺ + C₂H₄NO₂⁻ ⇌ [Ir(C₂H₄NO₂)(H₂O)₄]²⁺ + 2 H₂O.", "ωB97M-V": 18.5, "PBE0-D3(BJ)": 20.0, "r²SCAN-D4": 19.0, "CCSD(T)": 22.4}, {"member": "imidazole, as C₃H₃N₂⁻", "note": "[Ir(H₂O)₆]³⁺ + C₃H₃N₂⁻ ⇌ [Ir(C₃H₄N₂)(OH)(H₂O)₄]²⁺ + H₂O.", "ωB97M-V": 24.7, "PBE0-D3(BJ)": 25.0, "r²SCAN-D4": 25.5, "CCSD(T)": 26.7}, {"member": "nitrate, as NO₃⁻", "note": "[Ir(H₂O)₆]³⁺ + NO₃⁻ ⇌ [Ir(NO₃)(H₂O)₅]²⁺ + H₂O.", "ωB97M-V": -0.6, "PBE0-D3(BJ)": 0.1, "r²SCAN-D4": 1.2, "CCSD(T)": 1.8}, {"member": "pyrazole, as C₃H₃N₂⁻", "note": "[Ir(H₂O)₆]³⁺ + C₃H₃N₂⁻ ⇌ [Ir(C₃H₄N₂)(OH)(H₂O)₄]²⁺ + H₂O. Its record lists a doubt.", "ωB97M-V": 21.0, "PBE0-D3(BJ)": 21.6, "r²SCAN-D4": 21.4, "CCSD(T)": 22.6}], "agreement": {"margin": 0.5, "all methods": {"on_each_member's_sign": {"agree": 9, "disagree": 1}, "on_each_pair's_order": {"agree": 42, "disagree": 1, "too_close_to_tell": 2}}, "PBE0-D3(BJ) against ωB97M-V": {"on_each_member's_sign": {"agree": 9, "disagree": 0, "too_close_to_tell": 1}, "on_each_pair's_order": {"agree": 43, "disagree": 0, "too_close_to_tell": 2}, "mean_difference": 0.96, "mean_absolute_difference_as_percent_of_the_mean_size": 7.3, "mean_absolute_difference_in_changes_between_members_as_percent_of_their_mean_size": 8.0}, "r²SCAN-D4 against ωB97M-V": {"on_each_member's_sign": {"agree": 9, "disagree": 1}, "on_each_pair's_order": {"agree": 43, "disagree": 1, "too_close_to_tell": 1}, "mean_difference": 1.24, "mean_absolute_difference_as_percent_of_the_mean_size": 9.4, "mean_absolute_difference_in_changes_between_members_as_percent_of_their_mean_size": 9.6}, "CCSD(T) against ωB97M-V": {"on_each_member's_sign": {"agree": 8, "disagree": 1}, "on_each_pair's_order": {"agree": 35, "disagree": 0, "too_close_to_tell": 1}, "mean_difference": 2.06, "mean_absolute_difference_as_percent_of_the_mean_size": 15.8, "mean_absolute_difference_in_changes_between_members_as_percent_of_their_mean_size": 10.6}}}, {"quantity": "log₁₀ K of binding, with no outer waters", "methods_and_checks": ["Single points in def2-TZVPD and SMD water, with any CCSD(T) in a local approximation (DLPNO) and near its basis limit, on B3LYP-D4's structures and vibrations of the lowest forms that a learned potential proposed, at 25 °C. Each species' form was chosen by ωB97M-V, allowing for outer waters, and so needn't be its lowest without them, or in another method. Against 553 binding constants that were measured, or follow from measured constants, ωB97M-V's values with no outer waters were 9.3 powers of ten off on average (185% of their mean size), with a mean error of +9.3. The other methods' average misses were: PBE0-D3(BJ) 10.0, r²SCAN-D4 10.1, LC-ωPBE-D3(BJ) 10.4, CCSD(T) 9.1 (on 188). Between like-charged cases that differ only in the ion or the ligand, the 2741 changes were off by 121% of their measured mean size, and 93% of the 1754 of a power of ten or more had the right sign. Within one oxidation state, the 2708 changes were off by 120% of their measured mean size, and 93% of the 1736 of a power of ten or more had the right sign. The check of ωB97M-V, whose marks were 2 powers of ten, 50% and 85%, was missed."], "members": [{"member": "1,2,4-triazole, as C₂H₂N₃⁻", "note": "[Ir(H₂O)₆]³⁺ + C₂H₂N₃⁻ ⇌ [Ir(C₂H₃N₃)(OH)(H₂O)₄]²⁺ + H₂O.", "ωB97M-V": 27.5, "PBE0-D3(BJ)": 30.2, "r²SCAN-D4": 30.7, "LC-ωPBE-D3(BJ)": 29.8, "CCSD(T)": 29.3}, {"member": "5-aminotetrazolate, as CH₂N₅⁻", "note": "[Ir(H₂O)₆]³⁺ + CH₂N₅⁻ ⇌ [Ir(CH₃N₅)(OH)(H₂O)₄]²⁺ + H₂O. Its record lists a doubt.", "ωB97M-V": 21.3, "PBE0-D3(BJ)": 24.5, "r²SCAN-D4": 24.9, "LC-ωPBE-D3(BJ)": 23.6, "CCSD(T)": 21.8}, {"member": "acetate, as C₂H₃O₂⁻", "note": "[Ir(H₂O)₆]³⁺ + C₂H₃O₂⁻ ⇌ [Ir(C₂H₃O₂)(H₂O)₅]²⁺ + H₂O.", "ωB97M-V": 16.8, "PBE0-D3(BJ)": 18.0, "r²SCAN-D4": 19.0, "LC-ωPBE-D3(BJ)": 16.8, "CCSD(T)": 18.2}, {"member": "acetylacetonate, as C₅H₇O₂⁻", "note": "[Ir(H₂O)₆]³⁺ + C₅H₇O₂⁻ ⇌ [Ir(C₅H₇O₂)(H₂O)₄]²⁺ + 2 H₂O.", "ωB97M-V": 28.7, "PBE0-D3(BJ)": 30.2, "r²SCAN-D4": 31.2, "LC-ωPBE-D3(BJ)": 29.5, "CCSD(T)": 30.9}, {"member": "benzotriazole, as C₆H₄N₃⁻", "note": "[Ir(H₂O)₆]³⁺ + C₆H₄N₃⁻ ⇌ [Ir(C₆H₅N₃)(OH)(H₂O)₄]²⁺ + H₂O.", "ωB97M-V": 23.9, "PBE0-D3(BJ)": 26.5, "r²SCAN-D4": 27.3, "LC-ωPBE-D3(BJ)": 26.2}, {"member": "chloride, as Cl⁻", "note": "[Ir(H₂O)₆]³⁺ + Cl⁻ ⇌ [IrCl(H₂O)₅]²⁺ + H₂O. Its record lists a doubt.", "ωB97M-V": 16.1, "PBE0-D3(BJ)": 17.4, "r²SCAN-D4": 17.6, "LC-ωPBE-D3(BJ)": 16.7, "CCSD(T)": 18.9}, {"member": "glycinate, as C₂H₄NO₂⁻", "note": "[Ir(H₂O)₆]³⁺ + C₂H₄NO₂⁻ ⇌ [Ir(C₂H₄NO₂)(H₂O)₄]²⁺ + 2 H₂O.", "ωB97M-V": 30.5, "PBE0-D3(BJ)": 32.3, "r²SCAN-D4": 32.2, "LC-ωPBE-D3(BJ)": 32.0, "CCSD(T)": 34.4}, {"member": "imidazole, as C₃H₃N₂⁻", "note": "[Ir(H₂O)₆]³⁺ + C₃H₃N₂⁻ ⇌ [Ir(C₃H₄N₂)(OH)(H₂O)₄]²⁺ + H₂O.", "ωB97M-V": 34.3, "PBE0-D3(BJ)": 36.4, "r²SCAN-D4": 36.9, "LC-ωPBE-D3(BJ)": 36.6, "CCSD(T)": 36.3}, {"member": "nitrate, as NO₃⁻", "note": "[Ir(H₂O)₆]³⁺ + NO₃⁻ ⇌ [Ir(NO₃)(H₂O)₅]²⁺ + H₂O.", "ωB97M-V": 5.5, "PBE0-D3(BJ)": 5.7, "r²SCAN-D4": 7.6, "LC-ωPBE-D3(BJ)": 4.7, "CCSD(T)": 7.9}, {"member": "pyrazole, as C₃H₃N₂⁻", "note": "[Ir(H₂O)₆]³⁺ + C₃H₃N₂⁻ ⇌ [Ir(C₃H₄N₂)(OH)(H₂O)₄]²⁺ + H₂O. Its record lists a doubt.", "ωB97M-V": 33.8, "PBE0-D3(BJ)": 36.1, "r²SCAN-D4": 36.4, "LC-ωPBE-D3(BJ)": 36.1, "CCSD(T)": 35.3}], "agreement": {"margin": 0.5, "all methods": {"on_each_member's_sign": {"agree": 10, "disagree": 0}, "on_each_pair's_order": {"agree": 42, "disagree": 1, "too_close_to_tell": 2}}, "PBE0-D3(BJ) against ωB97M-V": {"on_each_member's_sign": {"agree": 10, "disagree": 0}, "on_each_pair's_order": {"agree": 43, "disagree": 0, "too_close_to_tell": 2}, "mean_difference": 1.89, "mean_absolute_difference_as_percent_of_the_mean_size": 7.9, "mean_absolute_difference_in_changes_between_members_as_percent_of_their_mean_size": 9.8}, "r²SCAN-D4 against ωB97M-V": {"on_each_member's_sign": {"agree": 10, "disagree": 0}, "on_each_pair's_order": {"agree": 43, "disagree": 0, "too_close_to_tell": 2}, "mean_difference": 2.54, "mean_absolute_difference_as_percent_of_the_mean_size": 10.7, "mean_absolute_difference_in_changes_between_members_as_percent_of_their_mean_size": 7.9}, "LC-ωPBE-D3(BJ) against ωB97M-V": {"on_each_member's_sign": {"agree": 10, "disagree": 0}, "on_each_pair's_order": {"agree": 42, "disagree": 0, "too_close_to_tell": 3}, "mean_difference": 1.36, "mean_absolute_difference_as_percent_of_the_mean_size": 6.4, "mean_absolute_difference_in_changes_between_members_as_percent_of_their_mean_size": 12.1}, "CCSD(T) against ωB97M-V": {"on_each_member's_sign": {"agree": 9, "disagree": 0}, "on_each_pair's_order": {"agree": 34, "disagree": 1, "too_close_to_tell": 1}, "mean_difference": 2.06, "mean_absolute_difference_as_percent_of_the_mean_size": 8.6, "mean_absolute_difference_in_changes_between_members_as_percent_of_their_mean_size": 9.8}}}, {"quantity": "the product's shortest bond from the centre to that ligand, in Å", "methods_and_checks": ["B3LYP-D4 in C-PCM water, with no outer waters. Each species' form was chosen by ωB97M-V, allowing for outer waters, and so needn't be its lowest without them, or in another method."], "members": [{"member": "1,2,4-triazole, as C₂H₂N₃⁻", "note": "In [Ir(C₂H₃N₃)(OH)(H₂O)₄]²⁺.", "B3LYP-D4": 2.001}, {"member": "5-aminotetrazolate, as CH₂N₅⁻", "note": "In [Ir(CH₃N₅)(OH)(H₂O)₄]²⁺.", "B3LYP-D4": 2.015}, {"member": "acetate, as C₂H₃O₂⁻", "note": "In [Ir(C₂H₃O₂)(H₂O)₅]²⁺.", "B3LYP-D4": 2.021}, {"member": "acetylacetonate, as C₅H₇O₂⁻", "note": "In [Ir(C₅H₇O₂)(H₂O)₄]²⁺.", "B3LYP-D4": 1.991}, {"member": "benzotriazole, as C₆H₄N₃⁻", "note": "In [Ir(C₆H₅N₃)(OH)(H₂O)₄]²⁺.", "B3LYP-D4": 2.004}, {"member": "chloride, as Cl⁻", "note": "In [IrCl(H₂O)₅]²⁺.", "B3LYP-D4": 2.335}, {"member": "glycinate, as C₂H₄NO₂⁻", "note": "In [Ir(C₂H₄NO₂)(H₂O)₄]²⁺.", "B3LYP-D4": 2.013}, {"member": "imidazole, as C₃H₃N₂⁻", "note": "In [Ir(C₃H₄N₂)(OH)(H₂O)₄]²⁺.", "B3LYP-D4": 2.011}, {"member": "nitrate, as NO₃⁻", "note": "In [Ir(NO₃)(H₂O)₅]²⁺.", "B3LYP-D4": 2.034}, {"member": "pyrazole, as C₃H₃N₂⁻", "note": "In [Ir(C₃H₄N₂)(OH)(H₂O)₄]²⁺.", "B3LYP-D4": 2.009}]}]}